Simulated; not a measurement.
{"formula": "Sc5Mg2RuIr2", "space_group": "P4/mbm", "property": "Mössbauer parameters", "of": {"nucleus": "193Ir"}, "method": {"name": "r²SCAN", "program": "dft", "known_error": "These runs use's own PAW data, which differ from the ground state's."}, "notes": ["Spin–orbit coupling is left out, which can move the gradients at and beside Ir. In our tests it moved some heavy elements' by next to nothing, and Bi's in Bi₂Se₃ by over half."], "structure": {"cell": {"a": 11.133, "c": 3.255}, "sites": [["Sc", "2c", 0, 0.5, 0.5], ["Sc", "8j", 0.0587, 0.1922, 0.5], ["Mg", "4g", 0.1818, 0.6818, 0], ["Ru", "2a", 0, 0, 0], ["Ir", "4g", 0.3656, 0.8656, 0]], "relaxed_in": "r²SCAN", "starting_structure": "a calculated one from the Alexandria database"}, "values": {"sites": {"Ir": {"isomer_shift_mm_per_s": 2.54, "quadrupole_splitting_mm_per_s": 1.25, "Vzz_1e21_V_per_m2": 7.35, "asymmetry": 0.79, "Vzz_axis": "at right angles to c"}}}, "ground_state": {"method": "r²SCAN", "program": "dft", "energy_above_hull_meV_per_atom": 116, "magnetic_order": "none"}, "notes_on_the_results": {"notes": ["The parameters are for atoms at rest. Velocities are for the γ ray of 73 keV. The splitting has the sign of eQVzz, for the ground level's tabulated quadrupole moment Q of +751 mb (Stone, IAEA, INDC(NDS)-0833, 2021).", "By Löwdin's projections in the DFT code, Ir's d orbitals hold 8.28 electrons, and dxy + dx²−y² − (dxz + dyz)/2 − dz² is −0.01, with z along the axis of Vzz. These counts move charge from anions to cations, so they compare only between sites with like neighbours, and to about 0.03 electron. A positive imbalance makes Vzz more positive, but uneven p orbitals, which aren't counted, often outweigh it.", "The isomer shift is against Ir metal, from the density at the nucleus by a straight line that is fitted to the measured shifts of 7 sites. So few sites make the known error itself unsure, and five of them are complex ions, which we calculated in salts of our own choice."]}, "run_times": {"this_property": ["r²SCAN single point with electric field gradients (20 atoms, 500 k-points): 2.6 min on 4 vCPUs (Intel Xeon).", "r²SCAN single point with electric field gradients on a coarser k-mesh as a check (20 atoms, 256 k-points): 54 s on 4 vCPUs (Intel Xeon).", "r²SCAN single point (20 atoms, 256 k-points): 34 s on 16 vCPUs (Intel Xeon).", "Together these used 23 vCPU-minutes."]}}